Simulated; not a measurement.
{"formula": "CuF", "space_group": "F-43m", "property": "relaxed structure and ground state", "method": {"name": "r²SCAN-L", "program": "VASP 6.6.1", "in_general": "The crystal is relaxed with density functional theory in VASP, a plane-wave PAW code, using r²SCAN-L, a meta-GGA functional that takes the density's Laplacian in place of the orbitals' kinetic energy, with spin. DFT starts from a learned potential's guess (PET-MAD or PET-OMat) where that lies near the starting structure, and from the starting structure too where the guess goes far. A few collinear magnetic orders are tried wherever a moment survives, and the relaxation keeps the starting symmetry unless such an order lowers it. All this is at 0 K, for perfectly ordered crystals, without zero-point energy, spin–orbit coupling, a Hubbard U or long-range dispersion forces. VASP gives the energies, forces and stresses, and our own optimiser moves the atoms and the cell, with the stress corrected for the finite cutoff. With moments it converges badly in VASP at these settings. In our tests on 16 small magnets a tenth of its runs failed, and only four crystals had a result after four or more hours on 16 CPUs. Four elements that it doesn't take here converged in it to energies that seem too low by over 0.1 eV per atom, and a compound could do the same.", "caveats": ["The ground state's runs didn't search the filling of the open d or f shell, so a state of lower energy, perhaps with a gap, may have been missed.", "In our tests this functional took one or more elements, which it isn't run on, to energies that seem too low by over 0.1 eV per atom. A compound could do the same.", "This zinc-blende CuF rests on an early report, and its existence is doubted."]}, "caution": "Some of these results are doubtful; see the notes after them.", "structure": {"cell": {"a": 4.792}, "sites": [["Cu", "4a", 0, 0, 0], ["F", "4c", 0.25, 0.25, 0.25]], "relaxed_in": "r²SCAN-L", "starting_structure": "a calculated one from the Materials Project", "before_relaxation": {"space_group": "F-43m", "cell": {"a": 4.847}, "sites": [["Cu", "4a", 0, 0, 0], ["F", "4c", 0.25, 0.25, 0.25]]}}, "values": {"volume_Å3_per_atom": 13.75, "density_g_per_cm3": 4.98, "formation_energy_eV_per_atom": -0.869, "band_gap_eV": 0.0, "magnetic_order": "ferromagnetic", "net_spin_moment_μB_per_formula_unit": 0.07, "largest_atomic_spin_moment_μB": 0.07}, "notes_on_the_results": {"notes": ["Relaxed CuF: space group F-43m, 2 atoms in the primitive cell, 13.75 Å³ per atom, 4.98 g/cm³", "Neighbours: Cu has 4 F at 2.07 Å [CuF₄ tetrahedron]. F has 4 Cu at 2.07 Å. The shortest Cu–Cu distance is 3.39 Å.", "Formation energy: −0.869 eV per atom, from fcc Cu (space group Fm-3m) and F₂ molecules.", "Magnetism: undecided, since the lowest states are too close to rank with confidence. The results here are for one of them, which is ferromagnetic, with a net moment of 0.07 μB per formula unit (μ₀M = 0.032 T). The moments within atomic spheres, whose radii are about 0.4 of each atom's shortest bond and so grow with it, are Cu 0.07 μB.", "This is the lowest state found from four collinear starts. On the structure relaxed from parallel spins, rougher runs with fewer k-points give the states these energies in meV per Cu: parallel, 0; no moments, +1.0. With each relaxed and with the full k-points, the best other state lies 1.6 meV per Cu higher.", "Band gap (r²SCAN-L): none, so it is a metal. The density of states at the Fermi level, averaged over about 0.1 eV, is 0.72 per eV per atom. Its spin polarisation is 56%, in favour of the minority spin."]}, "run_times": {"this_calculation": ["The learned potential PET-MAD, first guess at the structure, which DFT may not use (2 atoms): 13 s on 4 vCPUs (Intel Xeon).", "VASP, r²SCAN-L single point, 5 runs (light settings): from 21 s (2 atoms, 8×8×8 k-mesh) to 78 s (4 atoms, 256 k-points, spin-polarised) on 4 vCPUs, summing to 4.5 min.", "The learned potential PET-OMat, finite-difference Hessian to precondition DFT's relaxation, 3 runs (2 atoms): 11 to 15 s each on 4 vCPUs (AMD EPYC), summing to 38 s.", "VASP, r²SCAN-L relaxation, 2 runs (2 atoms): 4.5 min (16×16×16 k-mesh, 4 steps) and 7.2 min (12×12×12 k-mesh, spin-polarised, 5 steps) on 4 vCPUs (Intel Xeon).", "VASP, r²SCAN-L relaxation (2 atoms, 16×16×16 k-mesh, spin-polarised, 3 steps): 6.4 min on 16 vCPUs (AMD EPYC).", "VASP, r²SCAN-L single point with band energies (2 atoms, 16×16×16 k-mesh, bands at 145 k-points, spin-polarised): 79 s on 16 vCPUs (AMD EPYC).", "Together these used 3.2 vCPU-hours."]}}